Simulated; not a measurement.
{"formula": "Zr6InSb2", "space_group": "P-62m", "property": "orbital make-up of the electronic states", "method": {"name": "r²SCAN, with Löwdin's projections of the states", "program": "our DFT code", "known_error": "In our tests on 61 crystals, our DFT code and VASP agreed within 0.05 eV on a centre and 1 point on a share nine times in ten, but another choice of orbitals often changes a share by 10 to 60% of itself, and typically moves a centre by 0.1 eV, or by 0.3 for an early metal's d and 0.7 for a metal's p."}, "notes": ["Our DFT code projects the states on free atoms' orbitals, made orthogonal by Löwdin's method, and our own script averages over energy, so counts and shares are approximate.", "A shell's centre is the mean energy of the middle 80% of its filled states, over all its element's atoms, and its marks are the means around their 10% and 90% points. Its count includes its share of the bonds, so a formally empty shell has one too.", "Energies are from the Fermi level, and states are counted down to −17 eV. A shell may have gaps between its marks, so its centre is a mean and needn't be a level. Weight in a distant band can pull a mark far out, and the centre too.", "Densities of states are of both spins, and are converged to about 5%, except beside narrow peaks and in dips. Those at the Fermi level are averaged over about 0.1 eV, so beside a steep edge they take in its tail.", "The rest of the states lies in shells that aren't named, such as most elements' outer s, or in no orbital, as between the atoms. Most metals' empty p shells aren't projected on, so their neighbours' counts and shares take in part of that weight.", "These states are calculated without spin–orbit coupling, which would split In 5p and Sb 5p."], "structure": {"cell": {"a": 7.734, "c": 3.986}, "sites": [["Zr", "3f", 0.4088, 0, 0], ["Zr", "3g", 0.7437, 0, 0.5], ["In", "1a", 0, 0, 0], ["Sb", "2d", "1/3", "2/3", 0.5]], "relaxed_in": "r²SCAN", "starting_structure": "a calculated one from the Alexandria database"}, "values": {"filled_shells": {"Zr 4d": {"electrons_per_atom": 3.1, "centre_eV": -1.56, "lower_mark_eV": -4.7, "upper_mark_eV": -0.4}, "In 5s": {"electrons_per_atom": 1.1, "centre_eV": -6.2, "lower_mark_eV": -6.9, "upper_mark_eV": -3.6}, "In 5p": {"electrons_per_atom": 2.5, "centre_eV": -2.01, "lower_mark_eV": -3.9, "upper_mark_eV": -0.8}, "Sb 5s": {"electrons_per_atom": 1.5, "centre_eV": -10.22, "lower_mark_eV": -10.7, "upper_mark_eV": -8.7}, "Sb 5p": {"electrons_per_atom": 3.6, "centre_eV": -3.6, "lower_mark_eV": -4.8, "upper_mark_eV": -1.9}}, "states_at_the_fermi_level_per_eV_per_atom": 0.32, "mean_states_per_eV_per_atom_in_ranges_from_the_fermi_level": {"−1.5 to 0 eV": 1.01, "−0.3 to 0 eV": 0.5, "0 to 0.3 eV": 0.31, "0 to 1.5 eV": 0.71}, "shares_at_the_fermi_level_percent": {"Zr 4d": 89, "Sb 5p": 4, "In 5p": 2, "the rest": 5}, "states_at_the_fermi_level_per_eV_per_atom_of_its_element": {"Zr 4d": 0.43, "In 5s": 0.009, "In 5p": 0.051, "Sb 5s": 0.002, "Sb 5p": 0.056}}, "ground_state": {"method": "r²SCAN", "program": "our DFT code", "energy_above_hull_meV_per_atom": 30, "magnetic_order": "none"}, "notes_on_the_results": {"notes": ["Within 1.5 eV of the Fermi level the density of states, per eV and atom and averaged over about 0.1 eV, is highest (1.77) at −0.80 eV. It stays above half of that from −1.23 to −0.43 eV. Within 1.5 eV of the Fermi level it is lowest (0.16) at the lower end of that range."]}, "run_times": {"this_property": ["Our DFT code, r²SCAN single point with density of states (9 atoms, 324 k-points, 1,700-point k-mesh for the density of states): 27 s on 16 vCPUs (AMD EPYC)."]}}